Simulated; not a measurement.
{"material": "amorphous SiO₂/largely crystalline HfO₂ with an oxide layer of 50% Dy and 50% Ti", "family": "dipole layers between amorphous silica and largely crystalline hafnia", "design": {"dopant": "Dy", "codopant": "Ti", "share": 50}, "added_cations_1e14_per_cm2": {"Dy": 3.63, "Ti": 3.63}, "method": "Learned potentials made this structure. NEP89 quenched the two films, and PET-MAD relaxed them, and then, with every mass set to 25 u, melted the middle of the stack at 5000 K, held it at 3200 K for 4.5 ps, cooled it to 1400 K in 9 ps and then to 100 K, and relaxed it. r²SCAN in our DFT code at 500 eV (PAW, Γ point, dipole correction) then relaxed it for up to 12 steps, towards 0.12 eV/Å. Atoms tagged 0 stayed where the potentials put them, and those tagged 2 moved as one body. The undoped stacks' and crystalline oxides' values were calculated beforehand in our DFT code, with the same PAW files. A threshold shift is the vacuum step of a blank, which is the same stack with a layer of HfO₂, less this stack's. The learned potential is poor for open 4f shells, so it melted Y in place of Dy, and only the DFT relaxation tells the two apart. There Dy is trivalent, with its 4f electrons held in the core, so their levels are left out of the gap.", "check_against_measurements": "This method missed its check: for six elements, differences between mean shifts were 0.32 V off, where 0.25 was allowed and predicting no change gives 0.44. That supports a large change's direction, and not its size. The other quantities are unchecked. Measured with Dy alone, in other stacks: about −0.25 V from a 1 nm cap, of which an unknown share reached the interface (Van Elshocht et al., Journal of Vacuum Science and Technology B 27, 209, 2009). Measured with Ti alone, in other stacks: about +0.25 V for 1 nm of its oxide (Maeng et al., Applied Physics Letters 96, 082905, 2010).", "limits": "There is no silicon channel, gate metal or fixed charge, and the layer was put at the interface by hand. The potentials have no explicit long-range electrostatics. PET-MAD's energies favour large dipoles more than r²SCAN's do, so it probably exaggerates differences between layers. The slab's free faces can set its gap. The melt's height is fixed by an assumed volume for each oxide, which the added thickness mostly repeats.", "note": "This is one small glass. Its step scatters from glass to glass by 0.6 to 1.2 V, depending on the layer, so only the mean of many is a prediction. A state's shares are as our DFT code divides it among the atoms, and another division would give other shares.", "caution": "Some of these results are doubtful; see the notes after them.", "zero_of_the_shifts": "The blank only adds HfO₂ to HfO₂, which should shift nothing, yet its vacuum step lies 0.26 ± 0.05 V from that of the stack with no layer, for an unknown cause. So the zero of these shifts is unsure by about that much, and those from the blank were mostly more negative than the measured ones. This layer's mean shift is negative from the blank and positive from the stack with no layer, so the calculation doesn't show which way it moves a threshold.", "threshold_shift_of_all_cells_V": {"mean": -0.219, "standard_error": 0.068, "cells": 127, "mean_from_the_stack_with_no_layer": 0.053}, "r2SCAN": {"vacuum_step_hafnia_less_silica_eV": -1.55, "slab_gap_eV": 3.159, "highest_filled_state_shares": {"O": 0.94, "Si": 0.0, "Hf": 0.05, "Dy": 0.0, "Ti": 0.01}, "lowest_empty_state_shares": {"O": 0.23, "Si": 0.0, "Hf": 0.05, "Dy": 0.0, "Ti": 0.72}, "threshold_shift_V": -0.373, "largest_force_left_eV_per_angstrom": 0.06, "dopants": {"Dy": {"effective_coordination_number": 5.59, "oxygen_bond_angstrom": 2.285, "share_of_its_oxygens_on_Si": 0.53, "share_of_its_oxygens_on_Hf": 0.41}, "Ti": {"effective_coordination_number": 4.77, "oxygen_bond_angstrom": 1.885, "share_of_its_oxygens_on_Si": 0.12, "share_of_its_oxygens_on_Hf": 0.69}}, "Si_O_Si_bridges": 42, "oxygens_on_one_Si": 12, "O_O_bonds": 0}, "structure_from_the_learned_potentials": {"cell_angstrom": [10.5, 10.5, 29.0], "elements": "O O O O O Si O Si O O O O Si O Si O Si O Si O O O O Si O Si Si Si O Si O O O Si O Si Si O Si Si O O Si O O Si O Si O O O O O O O Si Si O O O O Si O O O O O O Si O O Si O O O O Hf O Hf Hf Hf Hf O O O O O O O Hf O O O O O O Hf O Hf Hf O O O O O O Hf O O O O Hf O Hf O O O Hf O Hf O O O O Hf O O O O O Hf Hf Hf O O Hf Hf O O Hf O Hf Hf Hf Dy Dy O O O O O Dy Ti O Ti O O Ti O O Dy O O O O Ti", "tags": "1110100010101001100111111110100100011111110100100011001110100000010000101121112222212122212111212212111121221121212122222211221222121111121121121111111111111111111111", "positions_angstrom": [[4.925, 1.002, 10.829], [2.481, 7.672, 9.853], [4.972, 7.146, 10.766], [7.817, 4.798, 8.016], [0.114, 4.166, 12.159], [1.522, 1.25, 6.265], [5.402, 3.393, 7.759], [4.64, 0.647, 6.396], [6.015, 2.025, 13.187], [2.52, 8.545, 5.445], [4.148, 4.328, 9.847], [1.077, 5.396, 6.746], [4.815, 0.048, 9.493], [9.558, 6.74, 7.977], [8.636, 4.002, 6.86], [9.37, 1.217, 9.493], [4.791, 4.994, 14.039], [3.071, 0.876, 6.151], [10.462, 2.067, 8.619], [5.845, 10.026, 12.758], [1.621, 6.262, 14.33], [7.398, 6.892, 9.492], [0.136, 1.587, 11.777], [9.057, 4.451, 11.642], [8.434, 2.95, 11.378], [3.364, 7.26, 11.152], [5.193, 9.77, 16.168], [1.106, 8.886, 6.163], [8.423, 5.459, 12.726], [4.436, 5.568, 5.764], [0.708, 10.421, 5.703], [0.704, 3.018, 9.746], [4.964, 9.688, 5.763], [10.241, 6.297, 6.558], [1.336, 2.779, 5.66], [7.404, 9.652, 12.529], [3.544, 4.388, 11.357], [8.254, 0.274, 11.714], [5.021, 0.937, 12.518], [9.134, 1.476, 11.107], [2.762, 5.788, 11.478], [9.304, 5.18, 10.215], [2.011, 4.146, 6.292], [8.086, 9.192, 13.906], [1.316, 8.785, 7.789], [4.153, 4.334, 8.244], [2.502, 3.166, 11.642], [5.995, 3.208, 6.235], [0.04, 7.7, 5.78], [4.352, 5.691, 7.385], [3.094, 8.201, 12.413], [6.314, 8.657, 15.843], [7.597, 3.036, 6.129], [9.241, 5.176, 5.891], [3.235, 10.09, 9.455], [0.935, 2.958, 11.355], [6.378, 7.864, 10.321], [9.753, 3.099, 7.601], [7.231, 8.202, 11.721], [5.626, 4.54, 5.37], [3.855, 8.33, 7.684], [4.02, 8.399, 6.054], [4.667, 7.1, 5.318], [5.421, 1.825, 5.631], [1.115, 1.322, 7.81], [5.906, 9.303, 9.662], [2.792, 3.655, 7.645], [5.012, 0.698, 7.981], [2.661, 8.774, 8.707], [3.067, 4.83, 5.25], [4.676, 4.42, 12.506], [8.626, 5.834, 8.946], [9.206, 8.136, 20.061], [5.068, 4.888, 17.818], [2.266, 1.946, 23.748], [4.02, 7.216, 18.602], [3.994, 9.043, 19.637], [5.815, 8.105, 19.997], [7.516, 8.344, 23.321], [2.264, 5.758, 22.226], [0.516, 8.345, 23.324], [0.516, 3.094, 23.324], [7.516, 6.871, 21.933], [9.172, 0.234, 20.102], [0.515, 9.596, 21.739], [9.388, 3.008, 19.788], [0.516, 1.622, 21.934], [5.767, 7.199, 23.748], [0.516, 4.345, 21.741], [5.92, 6.524, 18.477], [9.264, 9.638, 23.695], [4.709, 9.81, 17.803], [2.29, 5.55, 20.057], [8.722, 6.951, 15.391], [9.265, 1.946, 23.747], [2.11, 3.004, 19.752], [4.016, 8.344, 23.325], [7.515, 1.621, 21.933], [9.185, 1.482, 18.409], [5.765, 5.757, 22.226], [7.64, 10.491, 18.066], [4.227, 2.316, 18.647], [5.821, 5.266, 20.122], [0.413, 5.866, 18.174], [2.265, 7.197, 23.75], [2.484, 0.151, 19.883], [5.765, 0.508, 22.223], [9.266, 7.197, 23.749], [7.227, 2.569, 18.468], [1.99, 8.205, 19.416], [4.014, 4.344, 21.742], [0.335, 9.364, 19.557], [7.515, 9.595, 21.738], [3.874, 4.244, 19.314], [4.014, 9.594, 21.74], [3.591, 0.899, 13.306], [2.263, 9.639, 23.698], [2.265, 0.509, 22.224], [0.516, 6.872, 21.935], [9.266, 0.509, 22.222], [5.766, 1.948, 23.748], [5.765, 4.389, 23.7], [5.775, 0.217, 20.043], [9.294, 5.485, 20.128], [7.516, 3.093, 23.324], [4.016, 1.622, 21.935], [7.466, 7.907, 18.055], [4.015, 6.87, 21.938], [7.513, 4.344, 21.741], [2.263, 4.388, 23.701], [7.698, 4.151, 19.679], [9.266, 5.758, 22.225], [7.474, 9.266, 19.692], [0.901, 1.631, 14.611], [3.917, 9.486, 15.247], [2.807, 7.924, 14.353], [5.794, 1.168, 18.238], [9.265, 4.387, 23.697], [1.529, 9.442, 14.535], [2.132, 1.526, 18.349], [5.766, 9.639, 23.697], [0.574, 4.245, 19.486], [9.191, 6.842, 18.487], [4.016, 3.093, 23.325], [10.018, 5.489, 14.36], [6.993, 2.645, 14.906], [0.345, 2.773, 17.747], [7.729, 5.403, 18.143], [0.782, 4.257, 15.694], [10.106, 8.503, 17.721], [2.578, 4.761, 17.733], [8.521, 9.162, 16.179], [2.206, 6.679, 18.266], [2.492, 7.012, 16.489], [10.353, 2.54, 15.701], [2.692, 1.108, 16.501], [4.665, 6.634, 14.128], [2.419, 0.512, 14.749], [0.439, 0.379, 18.283], [6.295, 4.724, 14.593], [6.997, 7.032, 14.078], [9.006, 1.323, 16.323], [5.813, 0.836, 16.151], [3.657, 4.288, 14.964], [9.041, 3.452, 14.764], [2.324, 5.155, 15.834]]}, "structure_after_r2SCAN": {"cell_angstrom": [10.5, 10.5, 29.0], "elements": "O O O O O Si O Si O O O O Si O Si O Si O Si O O O O Si O Si Si Si O Si O O O Si O Si Si O Si Si O O Si O O Si O Si O O O O O O O Si Si O O O O Si O O O O O O Si O O Si O O O O Hf O Hf Hf Hf Hf O O O O O O O Hf O O O O O O Hf O Hf Hf O O O O O O Hf O O O O Hf O Hf O O O Hf O Hf O O O O Hf O O O O O Hf Hf Hf O O Hf Hf O O Hf O Hf Hf Hf Dy Dy O O O O O Dy Ti O Ti O O Ti O O Dy O O O O Ti", "tags": "1110100010101001100111111110100100011111110100100011001110100000010000101121112222212122212111212212111121221121212122222211221222121111121121121111111111111111111111", "positions_angstrom": [[5.117, 0.917, 10.796], [2.475, 7.623, 9.814], [4.978, 7.06, 10.64], [7.817, 4.798, 8.016], [0.186, 4.03, 12.096], [1.522, 1.25, 6.265], [5.402, 3.393, 7.759], [4.64, 0.647, 6.396], [6.142, 1.954, 13.176], [2.52, 8.545, 5.445], [4.186, 4.269, 9.815], [1.077, 5.396, 6.746], [4.871, -0.003, 9.465], [9.558, 6.74, 7.977], [8.636, 4.002, 6.86], [9.415, 1.137, 9.435], [5.02, 4.78, 13.846], [3.071, 0.876, 6.151], [10.462, 2.067, 8.619], [6.099, 9.953, 12.782], [1.799, 5.883, 14.175], [7.403, 6.854, 9.437], [0.241, 1.457, 11.696], [9.135, 4.311, 11.54], [8.522, 2.815, 11.302], [3.388, 7.16, 11.071], [5.525, 9.33, 15.877], [1.106, 8.886, 6.163], [8.533, 5.273, 12.663], [4.436, 5.568, 5.764], [0.708, 10.421, 5.703], [0.737, 2.994, 9.727], [4.964, 9.688, 5.763], [10.241, 6.297, 6.558], [1.336, 2.779, 5.66], [7.6, 9.468, 12.461], [3.611, 4.291, 11.31], [8.405, 0.108, 11.633], [5.241, 0.819, 12.465], [9.23, 1.346, 11.051], [2.815, 5.68, 11.436], [9.344, 5.121, 10.164], [2.011, 4.146, 6.292], [8.398, 8.896, 13.72], [1.316, 8.785, 7.789], [4.153, 4.334, 8.244], [2.591, 3.054, 11.619], [5.995, 3.208, 6.235], [0.04, 7.7, 5.78], [4.352, 5.691, 7.385], [3.171, 8.071, 12.355], [6.652, 8.22, 15.588], [7.597, 3.036, 6.129], [9.241, 5.176, 5.891], [3.281, 10.054, 9.487], [1.032, 2.835, 11.31], [6.372, 7.8, 10.25], [9.753, 3.099, 7.601], [7.256, 8.066, 11.636], [5.626, 4.54, 5.37], [3.855, 8.33, 7.684], [4.02, 8.399, 6.054], [4.667, 7.1, 5.318], [5.421, 1.825, 5.631], [1.115, 1.322, 7.81], [5.942, 9.234, 9.585], [2.792, 3.655, 7.645], [5.012, 0.698, 7.981], [2.661, 8.774, 8.707], [3.067, 4.83, 5.25], [4.872, 4.289, 12.302], [8.626, 5.834, 8.946], [9.68, 7.478, 19.715], [5.594, 4.223, 17.441], [2.751, 1.257, 23.419], [4.511, 6.601, 18.251], [4.485, 8.413, 19.334], [6.296, 7.434, 19.666], [8.001, 7.655, 22.992], [2.749, 5.068, 21.896], [1.001, 7.656, 22.994], [1.001, 2.404, 22.994], [8.001, 6.182, 21.604], [9.646, -0.436, 19.786], [1.0, 8.906, 21.409], [9.834, 2.384, 19.527], [1.001, 0.933, 21.604], [6.252, 6.51, 23.418], [1.001, 3.656, 21.411], [6.398, 5.903, 18.096], [9.749, 8.949, 23.365], [5.081, 9.29, 17.517], [2.767, 4.93, 19.748], [9.016, 6.575, 15.225], [9.75, 1.257, 23.418], [2.576, 2.43, 19.431], [4.501, 7.654, 22.995], [8.0, 0.932, 21.604], [9.67, 0.871, 18.158], [6.25, 5.068, 21.896], [8.08, 9.902, 17.793], [4.726, 1.73, 18.414], [6.29, 4.625, 19.763], [0.892, 5.302, 17.882], [2.75, 6.508, 23.42], [3.008, -0.469, 19.599], [6.25, -0.181, 21.893], [9.75, 6.508, 23.419], [7.701, 1.978, 18.13], [2.486, 7.593, 19.17], [4.498, 3.654, 21.413], [0.799, 8.723, 19.227], [8.0, 8.905, 21.408], [4.359, 3.65, 18.97], [4.499, 8.904, 21.41], [3.783, 0.668, 13.152], [2.748, 8.95, 23.368], [2.75, -0.181, 21.894], [1.001, 6.182, 21.605], [9.751, -0.18, 21.893], [6.25, 1.259, 23.418], [6.25, 3.7, 23.37], [6.24, -0.463, 19.744], [9.743, 4.866, 19.771], [8.0, 2.404, 22.994], [4.501, 0.932, 21.605], [7.914, 7.318, 17.72], [4.5, 6.181, 21.608], [7.998, 3.655, 21.411], [2.748, 3.699, 23.371], [8.164, 3.551, 19.338], [9.751, 5.069, 21.895], [7.942, 8.607, 19.373], [1.207, 1.31, 14.331], [4.226, 9.108, 14.983], [2.981, 7.58, 14.265], [6.272, 0.57, 17.991], [9.75, 3.698, 23.367], [1.727, 9.098, 14.552], [2.626, 0.936, 18.116], [6.251, 8.95, 23.367], [1.01, 3.64, 19.163], [9.649, 6.254, 18.094], [4.501, 2.404, 22.995], [10.213, 5.074, 14.23], [7.062, 2.513, 14.947], [0.752, 2.238, 17.48], [8.216, 4.78, 17.766], [1.025, 3.813, 15.476], [10.568, 7.957, 17.413], [3.07, 4.233, 17.402], [8.938, 8.752, 15.925], [2.691, 6.09, 18.023], [2.857, 6.551, 16.26], [10.634, 2.077, 15.49], [3.116, 0.774, 16.224], [4.846, 6.398, 13.956], [2.678, 0.163, 14.559], [0.946, -0.186, 18.046], [6.517, 4.564, 14.431], [7.247, 6.773, 13.892], [9.555, 0.651, 16.109], [6.18, 0.376, 15.92], [3.93, 3.929, 14.695], [9.19, 3.016, 14.729], [2.563, 4.723, 15.561]]}, "notes_on_the_results": {"known_limit": "Where our DFT code holds a lanthanide's 4f shell in the core, it uses pslibrary's PAW files with an added f projector. That projector was set by agreement with VASP, so a repeat in VASP isn't wholly independent. "}, "run_times": ["melt and quench of 2 cells with the learned potential PET-MAD, 64 runs (166 atoms): 2,446 to 5,198 s each on 4 vCPUs (AMD EPYC, Intel Xeon).", "r²SCAN relaxation in our DFT code, 127 runs (166 atoms): 114 to 1,018 s each on 16 vCPUs (AMD EPYC, Intel Xeon).", "HSE06 single point in our DFT code, 4 runs (166 atoms): 541 to 1,932 s each on 16 vCPUs (AMD EPYC, Intel Xeon)."]}